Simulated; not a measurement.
{"material": "amorphous Ge₁₇Se₅₀Te₃₃", "nominal_atomic_percent": {"Ge": 17.0, "Se": 50.0, "Te": 33.0}, "how_its_cells_were_made": "A learned potential (a NEP) cooled 6 melts of about 100 atoms (starting temperature 1200 K) at 0.7 K/ps, under 0.3 GPa, and another, PET-MAD, annealed them. VASP, in r²SCAN+rVV10 without spin, then relaxed each glass's atoms and volume at 0 K. The melts were cooled under a load, which was chosen to bring six trial glasses near their measured densities. So fast a quench leaves more disorder than a real glass has, and the composition may really crystallise or unmix.", "cell": "Number 3 of 6. One cell's values scatter about the glass's.", "atoms_in_the_cell": {"Ge": 17, "Se": 50, "Te": 33}, "structure": {"method": "A learned potential's quench, last relaxed in r²SCAN+rVV10 by our DFT code.", "cubic_cell_side_angstrom": 14.816, "positions_angstrom": {"Ge": [[9.68, 0.58, 9.11], [2.92, 1.19, 9.41], [0.11, 7.66, 10.58], [11.15, 12.85, 11.22], [9.41, 11.74, 14.07], [9.79, 2.61, 12.03], [0.24, 3.42, 14.26], [11.97, 1.67, 6.15], [13.66, 9.93, 4.09], [11.98, 7.67, 8.45], [2.43, 12.62, 10.35], [0.6, 7.21, 4.05], [1.17, 9.73, 12.63], [10.69, 5.16, 9.59], [9.77, 10.6, 8.67], [1.3, 3.93, 11.09], [12.0, 2.01, 0.24]], "Se": [[11.99, 5.44, 7.6], [5.58, 12.39, 12.82], [1.54, 5.83, 2.4], [13.09, 11.14, 2.13], [4.32, 0.5, 7.63], [7.05, 11.89, 2.6], [5.39, 12.33, 6.81], [8.86, 4.44, 13.24], [2.94, 14.46, 4.55], [2.11, 3.37, 8.96], [6.47, 2.13, 0.38], [7.8, 10.06, 14.7], [1.52, 12.08, 12.46], [3.26, 0.09, 14.24], [2.52, 10.83, 8.85], [9.89, 2.1, 7.28], [4.5, 7.05, 0.04], [8.91, 12.98, 12.08], [1.51, 9.38, 0.13], [3.07, 4.76, 12.39], [12.08, 14.53, 4.78], [12.87, 10.95, 6.07], [8.38, 5.0, 9.01], [10.52, 5.33, 1.53], [14.19, 8.61, 8.45], [13.79, 8.91, 12.23], [1.22, 3.16, 4.39], [1.64, 5.37, 14.17], [1.11, 14.5, 9.65], [0.39, 2.1, 12.28], [11.64, 3.34, 10.75], [12.78, 4.16, 14.41], [11.39, 10.53, 13.59], [11.8, 14.72, 9.89], [13.76, 2.2, 7.52], [8.15, 1.56, 10.69], [11.77, 10.99, 9.86], [14.27, 5.4, 10.78], [9.3, 12.31, 7.05], [12.57, 12.55, 13.12], [4.36, 1.22, 11.28], [10.51, 0.93, 13.54], [11.14, 7.26, 10.64], [8.03, 10.4, 10.29], [1.21, 9.53, 3.97], [8.13, 13.68, 8.54], [10.26, 8.76, 7.21], [13.72, 0.35, 0.29], [2.34, 8.27, 11.15], [9.9, 13.22, 1.11]], "Te": [[9.14, 8.1, 13.77], [3.34, 8.24, 6.57], [7.33, 6.46, 10.81], [4.04, 9.55, 14.76], [10.92, 7.78, 1.08], [12.82, 7.44, 4.1], [6.27, 2.57, 5.12], [6.03, 2.43, 7.82], [3.11, 4.37, 5.69], [9.21, 5.47, 5.38], [3.57, 12.89, 0.96], [6.04, 9.89, 6.19], [0.51, 1.89, 1.55], [3.97, 2.04, 0.86], [4.26, 6.48, 2.54], [1.57, 13.15, 2.86], [10.47, 1.97, 2.4], [11.77, 3.54, 4.27], [5.04, 13.5, 10.75], [8.27, 4.99, 2.8], [2.84, 12.41, 6.74], [14.03, 13.25, 5.81], [0.91, 1.13, 5.95], [6.4, 3.83, 13.22], [10.6, 11.51, 2.8], [1.19, 6.23, 6.5], [7.97, 0.44, 4.63], [6.57, 6.71, 5.48], [5.31, 10.15, 3.45], [4.71, 6.26, 7.9], [6.41, 8.62, 9.38], [7.13, 7.64, 2.71], [6.09, 14.22, 2.79]]}}, "density": {"method": "The volume that VASP's r²SCAN+rVV10 gave after the learned potential's quench.", "known_error": "It was about 4% under the measured density in 32 chalcogenide glasses and films.", "g_per_cm3": 4.8}, "thermal_conductivity": {"method": "Calculated by the harmonic theory of Allen and Feldman, in r²SCAN+rVV10 without spin, by our plane-wave PAW DFT code. That relaxed the cell's atoms again at its volume, to 0.003 eV/Å, and found its force constants by perturbation theory, at 300 eV and Γ. They were interpolated to 4×4×4 wavevectors, with the long-ranged forces of the Born charges. A mode's diffusivity sums its couplings to the others by the heat flux, and we gave that sum's delta function a Gaussian's standard deviation of 0.33 meV, which is four spacings of the lower half of the modes. The modes have Bose–Einstein statistics, and the structure is frozen at every temperature. Anharmonicity, the long free paths of sound waves, any electrons' heat and a film's interfaces are left out.", "known_error": "It usually reads low, and it failed its check on changes. For about 35 chalcogenide glasses and films at room temperature, it gave a median of about 0.75 of the measured value, and 0.6 to 1.15 for eight in ten. Most bulk selenides read about 0.7, as did Ge₂Sb₂Te₅, the best-measured film, while one laboratory's films and two Te-rich glasses mostly read high. It followed the changes among bulk Ge–Ga–Se glasses, but among like tellurides it did worse than assuming none. Other temperatures are unchecked, and many such glasses soften or crystallise below 600 K.", "at_300_k_w_per_m_k": 0.126, "along_x_y_and_z_at_300_k_w_per_m_k": [0.106, 0.155, 0.117], "by_temperature_w_per_m_k": {"100 K": 0.117, "150 K": 0.122, "200 K": 0.124, "250 K": 0.126, "300 K": 0.126, "400 K": 0.127, "500 K": 0.127, "600 K": 0.127}}, "dielectric_response": {"method": "Perturbation theory in r²SCAN+rVV10 by our DFT code, on one shifted k-point, with the ions' part from the harmonic modes at Γ. One soft mode can dominate that part in a cell.", "known_error": "These weren't checked against measurements, and defect levels in a quenched cell's gap can inflate them. In 99 chalcogenide cells the electronic constant was a median 6% above that of a method in VASP, and the static one 9%.", "electronic_dielectric_constant": 9.19, "static_dielectric_constant": 15.5, "mean_born_charges_e": {"Ge": 2.56, "Se": -1.14, "Te": 0.4}}, "run_times": ["r²SCAN+rVV10 relaxation, perturbation theory with a field and Allen–Feldman sums in our DFT code (100 atoms): 2,701 s on 16 vCPUs (AMD EPYC)."]}